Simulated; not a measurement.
{"material": "LaSi₂ on GaSb(110)", "family": "semiconductors under one contact", "design": {"semiconductor": "GaSb", "face": "(110)", "contact": "LaSi2"}, "name": "LaSi₂ on GaSb(110)", "semiconductor": "GaSb", "semiconductor_face": "(110)", "contact": "LaSi2", "contact_structure": "ThSi₂ type", "contact_space_group": "I4_1/amd", "spin": "none, so any magnetic order is left out", "terminating_element": null, "segregated_element": null, "method": "Periodic cells of alternating semiconductor and contact, each with two interfaces and its own orientation of the contact, which takes the strain. The learned potential PET-MAD chose each cell's endings and arrangement. Our DFT code then relaxed all but the semiconductor's middle in r²SCAN (PAW, 480 eV). A barrier joins r²SCAN's Fermi level to the bulk's HSE06 band edges through the electrostatic potential in that middle, with spin–orbit coupling in the valence edge. It and the interface energy are means of the cell's two interfaces. The interface energy is against the bulk semiconductor and the strained contact, whose strain energy is the learned potential's, at the chemical potentials given, which are in the middle of any range that is left free, and against the pure element for any added atoms. That with no reservoir has each cell at the potentials that favour it least, of those that the two crystals allow. A relaxation has settled once its forces are under 0.12 eV/Å and the next step promises under 0.03 eV, or once they are under 0.35 eV/Å and two steps have gained under 0.03 eV.", "check_against_measurements": {"summary": "The calculated electron barriers were compared with 84 published values, for cleanly laid metals and a few silicides on 16 semiconductors, and their difference between two semiconductors under one contact was 0.42 eV off (root mean square), or 0.38 eV without two partly finished cases. Diamond, SiC, GaN and ZnO were then set aside, as their barriers had been 0.6 to 1.2 eV off in separate checks of changing the contact, and on the other eleven it was 0.30 eV off, against 0.58 eV for predicting none, with barriers that were 0.16 eV too low on average, and nearly 0.4 eV on ZnS, ZnTe and CdTe. The difference between two contacts on one III–V crystal was worse than predicting none, and so was that between two nitrides or other such compounds on Si or Ge. On Ge, counting a later comparison, six of the seven contacts that were calculated under 0.35 eV measure 0.49 to 0.60. The ordered alloys, InAs, GaSb, AlSb, AlP, BP, BAs, BeTe, CdSe, the polar faces of CdS, compound contacts on any of these but Si and Ge, hole barriers, interface energies and the effect of changing the face are unchecked.", "properties": {"electron barrier": {"bar": "missed, with an error in a change of 0.42 eV, against a bar of 0.40 and 1.50 for predicting no change, once two partly finished cases are counted", "least_change_taken_as_resolved": "0.45 eV"}}, "failed": {"a barrier's change between two contacts on one III–V crystal": "an error in a change of 0.22 eV, against a bar of 0.40 and 0.17 for predicting no change", "a barrier's change between two nitrides or other such compounds on Si or Ge": "an error in a change of 0.36 eV, against a bar of 0.40 and 0.26 for predicting no change"}}, "notes": ["every interface is clean and at 0 K; the search lets the outer 3 to 4 Å of each crystal mix, which for a reactive metal can take up most or all of the contact, as that may be only 11 Å thick", "the search is short and can miss the lowest arrangement, and the barriers have no image lowering or band bending", "the k-mesh is shifted to leave out the zone's centre, so states at a band's very edge aren't sampled; a negative barrier means that the Fermi level lies in the band, and its size is rough", "VASP supplied the band edges' small steps from the k-mesh to the true extrema, and the spin–orbit shift"], "caution": "Some of these results are doubtful; see the notes after them.", "electron_barrier_eV": 0.32, "hole_barrier_eV": 0.22, "hse06_band_gap_eV": 0.54, "interface_energy_J_per_m2": -0.02, "interface_energy_with_no_reservoir_J_per_m2": 0.65, "values_are": "means over the cells", "cells_without_a_result": 0, "barrier_standard_error_eV": 0.1, "barrier_standard_error_is": "from these cells' scatter", "chemical_potentials_against_the_elements_eV": {"Ga": -0.23, "Sb": -0.23, "La": -1.06, "Si": -0.53}, "cells": [{"contact_face": "(001)", "contact_strains_percent": [5.1, -0.9], "area_angstrom2": 79.8, "formula": "Ga40La23Sb43Si32", "electron_barrier_eV": 0.15, "hole_barrier_eV": 0.39, "interface_energy_J_per_m2": -0.22, "k_mesh": [4, 2, 1], "largest_force_eV_per_angstrom": 0.074, "relaxation_settled": true, "thickest_mixed_layer_angstrom": 2.7, "contact_atoms": 55, "contact_atoms_over_3.6_angstrom_from_the_semiconductors": 39, "structure_from_the_learned_potential": {"lattice_angstrom": [[0.0, 6.132, 0.0], [-13.008, 0.0, 0.0], [-0.863, -1.788, 46.992]], "species": ["Si", "Si", "Si", "Si", "Si", "Si", "Si", "Si", "La", "La", "La", "La", "Sb", "La", "Ga", "Ga", "Sb", "Sb", "Ga", "Sb", "Ga", "Sb", "Ga", "Sb", "Sb", "Ga", "Sb", "Sb", "Ga", "Ga", "Ga", "Sb", "Ga", "Ga", "Sb", "Sb", "Sb", "Ga", "Sb", "Sb", "Sb", "Ga", "Ga", "Ga", "Sb", "Sb", "Sb", "Ga", "Ga", "Ga", "Sb", "Sb", "Sb", "Ga", "Ga", "Ga", "Sb", "Sb", "Sb", "Ga", "Ga", "Ga", "Sb", "Sb", "Sb", "Ga", "Ga", "Ga", "Sb", "Sb", "Sb", "Ga", "Ga", "Ga", "Sb", "Ga", "Sb", "Ga", "Sb", "Ga", "Ga", "Sb", "Ga", "Sb", "Ga", "Sb", "Ga", "Ga", "Ga", "Sb", "La", "La", "Sb", "Sb", "Sb", "Sb", "Sb", "Ga", "La", "La", "La", "La", "Si", "Si", "Si", "Si", "Si", "Si", "Si", "Si", "La", "La", "La", "La", "Si", "Si", "Si", "Si", "Si", "Si", "Si", "Si", "La", "La", "La", "La", "Si", "Si", "Si", "Si", "Si", "Si", "Si", "Si", "La", "La", "La", "La"], "cartesian_positions_angstrom": [[-8.278, 2.853, -19.266], [-4.766, 5.684, -19.222], [-1.635, 2.633, -19.206], [-11.391, 5.798, -19.215], [-6.586, 1.309, -18.366], [-3.192, 4.142, -18.076], [-9.827, 4.282, -18.07], [0.009, 1.094, -17.868], [0.022, 4.167, -17.095], [-3.384, 1.105, -17.0], [-9.661, 1.153, -17.004], [-6.578, 4.416, -17.015], [-6.524, 1.369, -15.805], [0.01, 1.231, -14.608], [-2.396, 2.983, -14.44], [-10.592, 2.966, -14.411], [-4.255, 4.857, -14.333], [-8.765, 4.868, -14.313], [-6.508, 3.406, -13.924], [-12.998, 4.338, -13.853], [-4.341, 6.149, -12.004], [-2.175, 1.553, -11.997], [-8.651, 6.152, -11.986], [-10.815, 1.554, -11.982], [-6.497, 1.616, -11.945], [0.011, 6.08, -11.738], [-4.343, 4.614, -9.814], [-8.655, 4.612, -9.803], [-2.179, 3.062, -9.79], [-10.822, 3.064, -9.781], [-6.499, 3.072, -9.735], [0.003, 4.563, -9.64], [-4.334, 6.115, -7.608], [-8.666, 6.118, -7.604], [-2.184, 1.54, -7.603], [-10.82, 1.538, -7.598], [-6.5, 1.524, -7.586], [0.001, 0.042, -7.542], [0.0, 4.599, -5.42], [-8.672, 4.599, -5.42], [-4.336, 4.599, -5.42], [-10.84, 3.066, -5.42], [-6.504, 3.066, -5.42], [-2.168, 3.066, -5.42], [-10.84, 1.533, -3.252], [-6.504, 1.533, -3.252], [-2.168, 1.533, -3.252], [-8.672, 0.0, -3.252], [-4.336, 0.0, -3.252], [0.0, 0.0, -3.252], [-8.672, 4.599, -1.084], [-4.336, 4.599, -1.084], [0.0, 4.599, -1.084], [-6.504, 3.066, -1.084], [-2.168, 3.066, -1.084], [-10.84, 3.066, -1.084], [-6.504, 1.533, 1.084], [-2.168, 1.533, 1.084], [-10.84, 1.533, 1.084], [-4.336, 0.0, 1.084], [0.0, 0.0, 1.084], [-8.672, 0.0, 1.084], [-4.336, 4.599, 3.252], [0.0, 4.599, 3.252], [-8.672, 4.599, 3.252], [-2.168, 3.066, 3.252], [-10.84, 3.066, 3.252], [-6.504, 3.066, 3.252], [-2.168, 1.533, 5.42], [-10.84, 1.533, 5.42], [-6.504, 1.533, 5.42], [0.0, 0.0, 5.42], [-8.672, 0.0, 5.42], [-4.336, 0.0, 5.42], [-0.012, 4.55, 7.474], [-10.814, 3.127, 7.522], [-4.361, 4.553, 7.605], [-2.181, 3.005, 7.637], [-8.658, 4.654, 7.654], [-6.525, 3.002, 7.667], [-12.805, 5.908, 9.664], [-2.096, 1.327, 9.76], [-4.406, 6.036, 9.801], [-10.882, 1.779, 9.827], [-8.64, 0.053, 9.855], [-6.43, 1.652, 9.996], [-11.814, 4.042, 11.186], [-4.021, 4.582, 11.772], [-2.77, 2.51, 12.062], [-9.532, 5.052, 12.212], [-8.549, 1.934, 12.503], [-12.613, 0.745, 12.553], [-0.624, 3.723, 13.204], [-2.845, 0.26, 13.601], [-7.352, 5.542, 14.99], [-10.632, 2.541, 14.963], [-4.311, 2.56, 15.076], [-0.565, 5.666, 15.169], [-10.462, 5.584, 16.277], [-0.89, 2.453, 16.344], [-4.2, 5.532, 16.433], [-7.367, 2.489, 16.482], [-0.998, 5.417, 17.527], [-7.322, 5.567, 17.6], [-4.14, 2.404, 17.635], [-10.611, 2.458, 17.579], [-12.283, 0.862, 18.526], [-9.01, 4.055, 18.614], [-2.557, 3.938, 18.655], [-5.773, 0.945, 18.702], [-2.482, 0.886, 19.8], [-12.275, 3.98, 19.737], [-9.023, 0.954, 19.792], [-5.769, 4.0, 19.84], [-2.49, 3.96, 20.988], [-12.261, 0.916, 20.9], [-9.026, 4.019, 20.966], [-5.754, 0.928, 21.031], [-4.111, 5.503, 22.031], [-0.857, 2.43, 22.014], [-10.668, 5.533, 22.0], [-7.408, 2.474, 22.029], [-4.106, 2.44, 23.212], [-0.869, 5.509, 23.185], [-10.675, 2.47, 23.171], [-7.402, 5.536, 23.208], [-4.095, 5.487, 24.368], [-0.883, 2.442, 24.358], [-10.687, 5.553, 24.344], [-7.392, 2.48, 24.368], [-5.759, 4.002, 25.416], [-2.481, 0.883, 25.424], [-12.28, 3.992, 25.412], [-9.036, 0.949, 25.383], [-5.7, 0.931, 26.576], [-2.484, 3.95, 26.633], [-12.294, 0.923, 26.615], [-9.068, 4.035, 26.565]]}, "structure_relaxed_in_r2scan": {"lattice_angstrom": [[0.0, 6.132, 0.0], [-13.008, 0.0, 0.0], [-0.864, -1.72, 46.971]], "species": ["Si", "Si", "Si", "Si", "Si", "Si", "Si", "Si", "La", "La", "La", "La", "Sb", "La", "Ga", "Ga", "Sb", "Sb", "Ga", "Sb", "Ga", "Sb", "Ga", "Sb", "Sb", "Ga", "Sb", "Sb", "Ga", "Ga", "Ga", "Sb", "Ga", "Ga", "Sb", "Sb", "Sb", "Ga", "Sb", "Sb", "Sb", "Ga", "Ga", "Ga", "Sb", "Sb", "Sb", "Ga", "Ga", "Ga", "Sb", "Sb", "Sb", "Ga", "Ga", "Ga", "Sb", "Sb", "Sb", "Ga", "Ga", "Ga", "Sb", "Sb", "Sb", "Ga", "Ga", "Ga", "Sb", "Sb", "Sb", "Ga", "Ga", "Ga", "Sb", "Ga", "Sb", "Ga", "Sb", "Ga", "Ga", "Sb", "Ga", "Sb", "Ga", "Sb", "Ga", "Ga", "Ga", "Sb", "La", "La", "Sb", "Sb", "Sb", "Sb", "Sb", "Ga", "La", "La", "La", "La", "Si", "Si", "Si", "Si", "Si", "Si", "Si", "Si", "La", "La", "La", "La", "Si", "Si", "Si", "Si", "Si", "Si", "Si", "Si", "La", "La", "La", "La", "Si", "Si", "Si", "Si", "Si", "Si", "Si", "Si", "La", "La", "La", "La"], "cartesian_positions_angstrom": [[-8.236, 2.82, -19.241], [-4.796, 5.706, -19.204], [-1.599, 2.589, -19.17], [-11.389, 5.796, -19.18], [-6.559, 1.26, -18.334], [-3.216, 4.121, -18.078], [-9.8, 4.259, -18.067], [0.024, 1.08, -17.823], [0.072, 4.137, -17.093], [-3.324, 1.066, -16.953], [-9.652, 1.14, -16.972], [-6.567, 4.366, -17.031], [-6.487, 1.321, -15.774], [-0.009, 1.21, -14.655], [-2.44, 2.947, -14.385], [-10.624, 3.0, -14.4], [-4.225, 4.895, -14.334], [-8.789, 4.902, -14.335], [-6.5, 3.444, -13.933], [-13.053, 4.358, -13.882], [-4.352, 6.15, -11.994], [-2.181, 1.546, -11.951], [-8.658, 6.168, -12.001], [-10.843, 1.555, -11.983], [-6.502, 1.636, -11.95], [-0.014, 6.059, -11.744], [-4.351, 4.625, -9.797], [-8.663, 4.631, -9.807], [-2.189, 3.062, -9.769], [-10.82, 3.062, -9.784], [-6.507, 3.088, -9.739], [0.001, 4.556, -9.633], [-4.34, 6.123, -7.601], [-8.672, 6.12, -7.603], [-2.187, 1.54, -7.589], [-10.821, 1.543, -7.597], [-6.507, 1.53, -7.59], [0.002, 0.043, -7.545], [0.0, 4.599, -5.42], [-8.672, 4.599, -5.42], [-4.336, 4.599, -5.42], [-10.84, 3.066, -5.42], [-6.504, 3.066, -5.42], [-2.168, 3.066, -5.42], [-10.84, 1.533, -3.252], [-6.504, 1.533, -3.252], [-2.168, 1.533, -3.252], [-8.672, 0.0, -3.252], [-4.336, 0.0, -3.252], [0.0, 0.0, -3.252], [-8.672, 4.599, -1.084], [-4.336, 4.599, -1.084], [0.0, 4.599, -1.084], [-6.504, 3.066, -1.084], [-2.168, 3.066, -1.084], [-10.84, 3.066, -1.084], [-6.504, 1.533, 1.084], [-2.168, 1.533, 1.084], [-10.84, 1.533, 1.084], [-4.336, 0.0, 1.084], [0.0, 0.0, 1.084], [-8.672, 0.0, 1.084], [-4.336, 4.599, 3.252], [0.0, 4.599, 3.252], [-8.672, 4.599, 3.252], [-2.168, 3.066, 3.252], [-10.84, 3.066, 3.252], [-6.504, 3.066, 3.252], [-2.168, 1.533, 5.42], [-10.84, 1.533, 5.42], [-6.504, 1.533, 5.42], [0.0, 0.0, 5.42], [-8.672, 0.0, 5.42], [-4.336, 0.0, 5.42], [-0.02, 4.517, 7.449], [-10.823, 3.086, 7.557], [-4.374, 4.542, 7.577], [-2.197, 2.995, 7.635], [-8.655, 4.615, 7.635], [-6.522, 2.962, 7.688], [-12.903, 5.906, 9.615], [-2.122, 1.344, 9.747], [-4.409, 6.008, 9.781], [-10.927, 1.721, 9.867], [-8.653, -0.021, 9.841], [-6.453, 1.593, 10.009], [-11.905, 4.026, 11.087], [-3.733, 4.593, 11.671], [-2.661, 2.466, 12.147], [-9.592, 4.91, 12.157], [-8.535, 1.758, 12.564], [-12.657, 0.654, 12.536], [-0.441, 3.581, 13.252], [-2.899, 0.178, 13.474], [-7.379, 5.644, 15.076], [-10.624, 2.547, 15.038], [-4.261, 2.677, 15.24], [-0.697, 5.658, 15.114], [-10.564, 5.586, 16.328], [-0.903, 2.475, 16.374], [-4.21, 5.708, 16.443], [-7.345, 2.589, 16.484], [-0.979, 5.498, 17.511], [-7.362, 5.655, 17.651], [-4.149, 2.557, 17.746], [-10.611, 2.469, 17.622], [-12.294, 0.914, 18.562], [-9.028, 4.08, 18.627], [-2.543, 4.055, 18.683], [-5.78, 1.049, 18.712], [-2.48, 0.967, 19.829], [-12.267, 4.022, 19.767], [-9.052, 0.995, 19.839], [-5.786, 4.082, 19.892], [-2.484, 4.03, 21.0], [-12.26, 0.956, 20.904], [-9.037, 4.063, 20.949], [-5.762, 0.999, 21.025], [-4.109, 5.566, 22.062], [-0.852, 2.483, 22.042], [-10.676, 5.566, 22.036], [-7.414, 2.524, 22.054], [-4.102, 2.494, 23.222], [-0.864, 5.558, 23.184], [-10.667, 2.5, 23.175], [-7.4, 5.575, 23.198], [-4.077, 5.546, 24.36], [-0.877, 2.483, 24.35], [-10.673, 5.578, 24.343], [-7.382, 2.519, 24.355], [-5.75, 4.057, 25.446], [-2.482, 0.933, 25.458], [-12.278, 4.029, 25.439], [-9.014, 0.983, 25.411], [-5.696, 0.979, 26.556], [-2.477, 3.994, 26.629], [-12.286, 0.968, 26.611], [-9.056, 4.064, 26.556]]}}, {"contact_face": "(001)", "contact_strains_percent": [-0.9, -6.6], "area_angstrom2": 106.4, "formula": "Ga47La30Sb51Si48", "electron_barrier_eV": 0.6, "hole_barrier_eV": -0.06, "interface_energy_J_per_m2": -0.03, "k_mesh": [4, 2, 1], "largest_force_eV_per_angstrom": 0.083, "relaxation_settled": true, "thickest_mixed_layer_angstrom": 0.0, "contact_atoms": 78, "contact_atoms_over_3.6_angstrom_from_the_semiconductors": 61, "structure_from_the_learned_potential": {"lattice_angstrom": [[8.672, 0.0, 0.0], [0.0, 12.264, 0.0], [-0.049, -4.037, 43.421]], "species": ["Si", "Si", "Si", "Si", "Si", "Si", "Si", "Si", "Si", "Si", "Si", "Si", "La", "La", "La", "La", "La", "La", "Sb", "Sb", "Sb", "Ga", "Ga", "Sb", "Sb", "Ga", "Sb", "Ga", "Sb", "Ga", "Ga", "Sb", "Sb", "Ga", "Ga", "Sb", "Ga", "Ga", "Sb", "Sb", "Sb", "Ga", "Sb", "Sb", "Sb", "Sb", "Ga", "Ga", "Ga", "Ga", "Sb", "Sb", "Sb", "Sb", "Ga", "Ga", "Ga", "Ga", "Sb", "Sb", "Sb", "Sb", "Ga", "Ga", "Ga", "Ga", "Sb", "Sb", "Sb", "Sb", "Ga", "Ga", "Ga", "Ga", "Sb", "Sb", "Sb", "Sb", "Ga", "Ga", "Ga", "Ga", "Sb", "Sb", "Sb", "Sb", "Ga", "Ga", "Ga", "Ga", "Ga", "Ga", "Sb", "Sb", "Sb", "Sb", "Ga", "Ga", "Ga", "Ga", "Sb", "Sb", "Sb", "Sb", "Ga", "Ga", "Ga", "Ga", "Sb", "Sb", "Sb", "Sb", "Ga", "Ga", "Sb", "Sb", "La", "La", "La", "La", "La", "La", "Si", "Si", "Si", "Si", "Si", "Si", "Si", "Si", "Si", "Si", "Si", "Si", "La", "La", "La", "La", "La", "La", "Si", "Si", "Si", "Si", "Si", "Si", "Si", "Si", "Si", "Si", "Si", "Si", "La", "La", "La", "La", "La", "La", "Si", "Si", "Si", "Si", "Si", "Si", "Si", "Si", "Si", "Si", "Si", "Si", "La", "La", "La", "La", "La", "La"], "cartesian_positions_angstrom": [[2.257, 11.865, -16.797], [2.208, 3.701, -16.798], [6.521, 11.905, -16.79], [6.555, 7.714, -16.774], [6.556, 3.687, -16.778], [2.222, 7.792, -16.751], [6.54, 9.82, -15.649], [2.244, 1.654, -15.585], [2.217, 5.705, -15.516], [6.53, 1.644, -15.519], [6.562, 5.688, -15.478], [2.254, 9.873, -15.466], [0.086, 11.946, -14.496], [0.059, 7.742, -14.4], [4.384, 7.742, -14.396], [4.372, 3.68, -14.386], [0.05, 3.637, -14.332], [4.333, 12.007, -14.136], [6.6, 10.006, -13.056], [2.206, 1.778, -12.236], [6.438, 1.884, -12.228], [4.221, 5.903, -11.985], [0.176, 5.893, -11.974], [2.2, 7.758, -11.885], [6.548, 7.444, -11.656], [8.619, 0.673, -11.38], [4.363, 10.975, -10.069], [2.3, 9.36, -9.775], [8.666, 10.814, -9.756], [2.164, 2.944, -9.778], [6.502, 3.011, -9.777], [4.315, 4.538, -9.726], [0.02, 4.537, -9.71], [6.386, 9.317, -9.678], [4.346, 12.178, -7.685], [2.174, 7.732, -7.625], [0.025, 6.157, -7.598], [4.319, 6.153, -7.594], [6.506, 7.683, -7.578], [6.487, 1.513, -7.579], [2.195, 1.488, -7.566], [8.671, 12.287, -7.552], [0.0, 10.731, -5.42], [0.0, 4.599, -5.42], [4.336, 10.731, -5.42], [4.336, 4.599, -5.42], [2.168, 3.066, -5.42], [2.168, 9.198, -5.42], [6.504, 3.066, -5.42], [6.504, 9.198, -5.42], [2.168, 1.533, -3.252], [2.168, 7.665, -3.252], [6.504, 1.533, -3.252], [6.504, 7.665, -3.252], [4.336, 6.132, -3.252], [4.336, 0.0, -3.252], [0.0, 6.132, -3.252], [0.0, 0.0, -3.252], [4.336, 4.599, -1.084], [4.336, 10.731, -1.084], [0.0, 4.599, -1.084], [0.0, 10.731, -1.084], [6.504, 9.198, -1.084], [6.504, 3.066, -1.084], [2.168, 9.198, -1.084], [2.168, 3.066, -1.084], [6.504, 7.665, 1.084], [6.504, 1.533, 1.084], [2.168, 7.665, 1.084], [2.168, 1.533, 1.084], [0.0, 0.0, 1.084], [0.0, 6.132, 1.084], [4.336, 0.0, 1.084], [4.336, 6.132, 1.084], [0.0, 10.731, 3.252], [0.0, 4.599, 3.252], [4.336, 10.731, 3.252], [4.336, 4.599, 3.252], [2.168, 3.066, 3.252], [2.168, 9.198, 3.252], [6.504, 3.066, 3.252], [6.504, 9.198, 3.252], [2.168, 1.533, 5.42], [2.168, 7.665, 5.42], [6.504, 1.533, 5.42], [6.504, 7.665, 5.42], [4.336, 6.132, 5.42], [4.336, 0.0, 5.42], [0.0, 6.132, 5.42], [0.0, 0.0, 5.42], [2.164, 9.284, 7.541], [6.5, 9.284, 7.541], [4.335, 4.524, 7.556], [8.671, 4.523, 7.556], [8.668, 10.807, 7.629], [4.332, 10.807, 7.63], [2.167, 2.988, 7.638], [6.503, 2.988, 7.638], [4.331, 6.256, 9.527], [8.668, 6.257, 9.527], [6.499, 7.726, 9.642], [2.164, 7.726, 9.642], [6.501, 1.549, 9.917], [2.163, 1.549, 9.917], [8.669, 12.18, 9.968], [4.333, 12.182, 9.969], [2.164, 3.568, 11.776], [6.499, 3.568, 11.776], [8.669, 5.153, 11.937], [4.332, 5.154, 11.937], [4.339, 10.403, 12.061], [0.002, 10.403, 12.061], [6.505, 8.73, 12.116], [2.17, 8.73, 12.116], [6.504, 1.506, 13.515], [2.168, 1.506, 13.515], [-0.003, 7.867, 14.478], [4.333, 7.867, 14.478], [0.0, 3.729, 14.812], [4.336, 3.729, 14.812], [4.338, 11.894, 14.935], [0.002, 11.894, 14.935], [2.164, 5.819, 15.875], [6.5, 5.819, 15.875], [6.503, 9.805, 15.953], [2.167, 9.805, 15.953], [6.503, 1.73, 16.123], [2.167, 1.73, 16.123], [4.335, 5.844, 17.058], [-0.001, 5.844, 17.058], [4.336, 9.784, 17.129], [0.0, 9.784, 17.129], [4.335, 1.714, 17.209], [-0.001, 1.714, 17.209], [6.508, 7.807, 18.359], [6.509, 3.79, 18.377], [6.509, 11.883, 18.391], [2.172, 7.807, 18.359], [2.172, 3.79, 18.377], [2.172, 11.883, 18.391], [4.34, 5.794, 19.48], [4.341, 1.704, 19.556], [4.34, 9.841, 19.511], [0.004, 5.794, 19.479], [0.004, 1.704, 19.557], [0.003, 9.841, 19.511], [4.342, 7.813, 20.746], [4.342, 3.756, 20.748], [4.341, 11.904, 20.743], [0.006, 7.813, 20.746], [0.004, 3.757, 20.749], [0.007, 11.903, 20.746], [2.17, 5.781, 21.895], [2.169, 1.704, 21.909], [2.17, 9.867, 21.899], [6.506, 5.782, 21.895], [6.506, 1.701, 21.908], [6.506, 9.869, 21.898], [4.341, 7.823, 23.119], [4.337, 3.74, 23.127], [4.338, 11.921, 23.114], [-0.002, 7.823, 23.12], [0.0, 3.743, 23.13], [-0.002, 11.918, 23.12], [2.174, 7.828, 24.244], [2.168, 3.749, 24.274], [2.169, 11.919, 24.244], [6.502, 7.819, 24.249], [6.505, 3.757, 24.266], [6.503, 11.918, 24.255], [4.338, 9.881, 25.465], [4.333, 5.786, 25.485], [4.334, 1.698, 25.476], [0.003, 9.874, 25.468], [0.011, 5.793, 25.484], [0.007, 1.698, 25.477]]}, "structure_relaxed_in_r2scan": {"lattice_angstrom": [[8.672, 0.0, 0.0], [0.0, 12.264, 0.0], [-0.045, -4.037, 43.357]], "species": ["Si", "Si", "Si", "Si", "Si", "Si", "Si", "Si", "Si", "Si", "Si", "Si", "La", "La", "La", "La", "La", "La", "Sb", "Sb", "Sb", "Ga", "Ga", "Sb", "Sb", "Ga", "Sb", "Ga", "Sb", "Ga", "Ga", "Sb", "Sb", "Ga", "Ga", "Sb", "Ga", "Ga", "Sb", "Sb", "Sb", "Ga", "Sb", "Sb", "Sb", "Sb", "Ga", "Ga", "Ga", "Ga", "Sb", "Sb", "Sb", "Sb", "Ga", "Ga", "Ga", "Ga", "Sb", "Sb", "Sb", "Sb", "Ga", "Ga", "Ga", "Ga", "Sb", "Sb", "Sb", "Sb", "Ga", "Ga", "Ga", "Ga", "Sb", "Sb", "Sb", "Sb", "Ga", "Ga", "Ga", "Ga", "Sb", "Sb", "Sb", "Sb", "Ga", "Ga", "Ga", "Ga", "Ga", "Ga", "Sb", "Sb", "Sb", "Sb", "Ga", "Ga", "Ga", "Ga", "Sb", "Sb", "Sb", "Sb", "Ga", "Ga", "Ga", "Ga", "Sb", "Sb", "Sb", "Sb", "Ga", "Ga", "Sb", "Sb", "La", "La", "La", "La", "La", "La", "Si", "Si", "Si", "Si", "Si", "Si", "Si", "Si", "Si", "Si", "Si", "Si", "La", "La", "La", "La", "La", "La", "Si", "Si", "Si", "Si", "Si", "Si", "Si", "Si", "Si", "Si", "Si", "Si", "La", "La", "La", "La", "La", "La", "Si", "Si", "Si", "Si", "Si", "Si", "Si", "Si", "Si", "Si", "Si", "Si", "La", "La", "La", "La", "La", "La"], "cartesian_positions_angstrom": [[2.244, 11.87, -16.79], [2.217, 3.692, -16.813], [6.518, 11.878, -16.766], [6.553, 7.724, -16.788], [6.546, 3.681, -16.775], [2.215, 7.782, -16.769], [6.542, 9.802, -15.638], [2.224, 1.657, -15.593], [2.215, 5.697, -15.526], [6.532, 1.632, -15.541], [6.548, 5.704, -15.48], [2.23, 9.876, -15.486], [0.059, 11.957, -14.457], [0.073, 7.744, -14.429], [4.355, 7.751, -14.424], [4.373, 3.669, -14.396], [0.043, 3.639, -14.366], [4.344, 11.995, -14.163], [6.578, 9.945, -12.994], [2.183, 1.812, -12.3], [6.494, 1.878, -12.314], [4.196, 5.866, -12.015], [0.199, 5.864, -12.006], [2.198, 7.726, -11.866], [6.539, 7.426, -11.633], [8.646, 0.698, -11.327], [4.347, 10.982, -10.063], [2.306, 9.334, -9.773], [8.684, 10.799, -9.743], [2.15, 2.958, -9.786], [6.534, 2.991, -9.789], [4.335, 4.522, -9.732], [0.014, 4.564, -9.702], [6.384, 9.334, -9.671], [4.346, 12.174, -7.678], [2.175, 7.727, -7.626], [0.026, 6.162, -7.582], [4.32, 6.139, -7.596], [6.507, 7.676, -7.584], [6.479, 1.511, -7.579], [2.204, 1.496, -7.572], [8.674, 12.298, -7.544], [0.0, 10.731, -5.42], [0.0, 4.599, -5.42], [4.336, 10.731, -5.42], [4.336, 4.599, -5.42], [2.168, 3.066, -5.42], [2.168, 9.198, -5.42], [6.504, 3.066, -5.42], [6.504, 9.198, -5.42], [2.168, 1.533, -3.252], [2.168, 7.665, -3.252], [6.504, 1.533, -3.252], [6.504, 7.665, -3.252], [4.336, 6.132, -3.252], [4.336, 0.0, -3.252], [0.0, 6.132, -3.252], [0.0, 0.0, -3.252], [4.336, 4.599, -1.084], [4.336, 10.731, -1.084], [0.0, 4.599, -1.084], [0.0, 10.731, -1.084], [6.504, 9.198, -1.084], [6.504, 3.066, -1.084], [2.168, 9.198, -1.084], [2.168, 3.066, -1.084], [6.504, 7.665, 1.084], [6.504, 1.533, 1.084], [2.168, 7.665, 1.084], [2.168, 1.533, 1.084], [0.0, 0.0, 1.084], [0.0, 6.132, 1.084], [4.336, 0.0, 1.084], [4.336, 6.132, 1.084], [0.0, 10.731, 3.252], [0.0, 4.599, 3.252], [4.336, 10.731, 3.252], [4.336, 4.599, 3.252], [2.168, 3.066, 3.252], [2.168, 9.198, 3.252], [6.504, 3.066, 3.252], [6.504, 9.198, 3.252], [2.168, 1.533, 5.42], [2.168, 7.665, 5.42], [6.504, 1.533, 5.42], [6.504, 7.665, 5.42], [4.336, 6.132, 5.42], [4.336, 0.0, 5.42], [0.0, 6.132, 5.42], [0.0, 0.0, 5.42], [2.167, 9.274, 7.557], [6.503, 9.275, 7.556], [4.336, 4.534, 7.563], [8.672, 4.534, 7.564], [8.671, 10.81, 7.631], [4.336, 10.81, 7.631], [2.168, 3.002, 7.626], [6.504, 3.001, 7.627], [4.335, 6.272, 9.528], [8.671, 6.272, 9.529], [6.503, 7.748, 9.686], [2.167, 7.748, 9.686], [6.504, 1.551, 9.908], [2.168, 1.551, 9.906], [8.672, 12.18, 9.964], [4.336, 12.181, 9.964], [2.168, 3.57, 11.755], [6.504, 3.572, 11.757], [8.672, 5.163, 11.961], [4.336, 5.163, 11.96], [4.337, 10.439, 12.044], [0.001, 10.439, 12.044], [6.505, 8.774, 12.185], [2.169, 8.775, 12.186], [6.505, 1.498, 13.528], [2.171, 1.497, 13.523], [0.001, 7.828, 14.519], [4.338, 7.827, 14.518], [0.003, 3.718, 14.851], [4.337, 3.718, 14.85], [4.338, 11.857, 14.942], [0.002, 11.857, 14.943], [2.17, 5.812, 15.928], [6.505, 5.811, 15.929], [6.506, 9.795, 15.987], [2.171, 9.794, 15.99], [6.506, 1.716, 16.157], [2.171, 1.719, 16.15], [4.337, 5.83, 17.041], [0.003, 5.83, 17.042], [4.341, 9.762, 17.114], [0.001, 9.763, 17.115], [4.337, 1.698, 17.191], [0.005, 1.696, 17.19], [6.506, 7.792, 18.369], [6.506, 3.796, 18.38], [6.508, 11.858, 18.392], [2.17, 7.794, 18.365], [2.17, 3.797, 18.377], [2.17, 11.863, 18.389], [4.336, 5.792, 19.499], [4.341, 1.708, 19.538], [4.339, 9.832, 19.521], [0.007, 5.789, 19.499], [0.001, 1.708, 19.536], [0.002, 9.834, 19.52], [4.337, 7.802, 20.754], [4.339, 3.771, 20.752], [4.338, 11.897, 20.732], [0.002, 7.802, 20.751], [-0.0, 3.767, 20.755], [0.005, 11.901, 20.738], [2.172, 5.779, 21.884], [2.174, 1.703, 21.856], [2.173, 9.864, 21.877], [6.506, 5.779, 21.895], [6.505, 1.702, 21.867], [6.507, 9.859, 21.889], [4.343, 7.827, 23.126], [4.336, 3.73, 23.13], [4.341, 11.918, 23.11], [0.002, 7.83, 23.121], [0.008, 3.73, 23.134], [0.001, 11.914, 23.116], [2.172, 7.823, 24.176], [2.172, 3.728, 24.194], [2.174, 11.922, 24.163], [6.51, 7.809, 24.195], [6.508, 3.738, 24.197], [6.504, 11.925, 24.182], [4.348, 9.875, 25.424], [4.328, 5.774, 25.434], [4.333, 1.687, 25.432], [-0.009, 9.867, 25.432], [0.016, 5.776, 25.432], [0.006, 1.684, 25.441]]}}, {"contact_face": "(001)", "contact_strains_percent": [-0.9, -6.6], "area_angstrom2": 106.4, "formula": "Ga45La38Sb46Si60", "electron_barrier_eV": 0.24, "hole_barrier_eV": 0.3, "interface_energy_J_per_m2": 0.04, "rough_electron_barriers_at_the_semiconductors_upper_and_lower_faces_from_the_field_in_its_middle_eV": [0.29, 0.18], "k_mesh": [4, 2, 1], "largest_force_eV_per_angstrom": 0.077, "relaxation_settled": true, "thickest_mixed_layer_angstrom": 1.0, "contact_atoms": 98, "contact_atoms_over_3.6_angstrom_from_the_semiconductors": 80, "structure_from_the_learned_potential": {"lattice_angstrom": [[0.0, 6.132, 0.0], [-17.344, 0.0, 0.0], [0.758, 1.401, 45.276]], "species": ["Si", "Si", "Si", "Si", "Si", "Si", "Si", "Si", "Si", "Si", "Si", "Si", "La", "La", "La", "La", "La", "La", "Ga", "La", "La", "Ga", "Ga", "Sb", "Sb", "Ga", "Sb", "Sb", "Sb", "Sb", "Sb", "Ga", "Ga", "Sb", "Ga", "Ga", "Ga", "Sb", "Sb", "Ga", "Ga", "Ga", "Sb", "Sb", "Sb", "Sb", "Sb", "Sb", "Ga", "Ga", "Ga", "Ga", "Sb", "Sb", "Sb", "Sb", "Ga", "Ga", "Ga", "Ga", "Sb", "Sb", "Sb", "Sb", "Ga", "Ga", "Ga", "Ga", "Sb", "Sb", "Sb", "Sb", "Ga", "Ga", "Ga", "Ga", "Sb", "Sb", "Sb", "Sb", "Ga", "Ga", "Ga", "Ga", "Sb", "Sb", "Sb", "Sb", "Ga", "Ga", "Ga", "Ga", "Ga", "Sb", "Sb", "Sb", "Sb", "Ga", "Ga", "Ga", "Ga", "Ga", "Sb", "Sb", "Ga", "Ga", "Sb", "Sb", "Ga", "Sb", "Sb", "La", "La", "La", "La", "La", "La", "Si", "Si", "Si", "Si", "Si", "Si", "Si", "Si", "Si", "Si", "Si", "Si", "La", "La", "La", "La", "La", "La", "Si", "Si", "Si", "Si", "Si", "Si", "Si", "Si", "Si", "Si", "Si", "Si", "La", "La", "La", "La", "La", "La", "Si", "Si", "Si", "Si", "Si", "Si", "Si", "Si", "Si", "Si", "Si", "Si", "La", "La", "La", "La", "La", "La", "Si", "Si", "Si", "Si", "Si", "Si", "Si", "Si", "Si", "Si", "Si", "Si", "La", "La", "La", "La", "La", "La"], "cartesian_positions_angstrom": [[-2.913, 2.738, -17.175], [-14.558, 2.704, -17.148], [-5.795, 5.789, -17.173], [-11.515, 5.822, -17.133], [-0.072, 5.74, -17.111], [-8.636, 2.784, -17.106], [-7.203, 1.185, -15.984], [-1.512, 1.175, -15.976], [-4.351, 4.268, -15.977], [-13.029, 1.192, -15.918], [-10.057, 4.266, -15.748], [-15.989, 4.246, -15.747], [-13.016, 4.226, -15.117], [-10.048, 1.213, -14.866], [-16.005, 1.217, -14.863], [-4.369, 1.239, -14.8], [-7.138, 4.266, -14.727], [-1.592, 4.262, -14.721], [-13.018, 0.577, -13.317], [-10.797, 4.461, -12.42], [-15.226, 4.438, -12.41], [-0.323, 0.038, -12.204], [-8.351, 0.045, -12.202], [-2.242, 1.852, -12.18], [-6.42, 1.846, -12.171], [-4.323, 5.964, -12.168], [-10.85, 1.384, -11.691], [-15.169, 1.363, -11.689], [-13.002, 4.646, -9.884], [-0.045, 4.627, -9.834], [-8.62, 4.633, -9.836], [-2.232, 3.076, -9.82], [-6.435, 3.079, -9.821], [-4.332, 4.706, -9.796], [-10.859, 3.059, -9.564], [-15.141, 3.05, -9.566], [-13.005, 6.089, -7.631], [-2.176, 1.562, -7.623], [-6.492, 1.564, -7.623], [-0.039, 6.118, -7.613], [-8.628, 6.117, -7.613], [-4.334, 0.024, -7.58], [-10.822, 1.471, -7.514], [-15.188, 1.469, -7.512], [-13.008, 4.599, -5.42], [-8.672, 4.599, -5.42], [-4.336, 4.599, -5.42], [0.0, 4.599, -5.42], [-10.84, 3.066, -5.42], [-6.504, 3.066, -5.42], [-2.168, 3.066, -5.42], [-15.176, 3.066, -5.42], [-10.84, 1.533, -3.252], [-6.504, 1.533, -3.252], [-2.168, 1.533, -3.252], [-15.176, 1.533, -3.252], [-8.672, 0.0, -3.252], [-4.336, 0.0, -3.252], [0.0, 0.0, -3.252], [-13.008, 0.0, -3.252], [-8.672, 4.599, -1.084], [-4.336, 4.599, -1.084], [0.0, 4.599, -1.084], [-13.008, 4.599, -1.084], [-6.504, 3.066, -1.084], [-2.168, 3.066, -1.084], [-15.176, 3.066, -1.084], [-10.84, 3.066, -1.084], [-6.504, 1.533, 1.084], [-2.168, 1.533, 1.084], [-15.176, 1.533, 1.084], [-10.84, 1.533, 1.084], [-4.336, 0.0, 1.084], [0.0, 0.0, 1.084], [-13.008, 0.0, 1.084], [-8.672, 0.0, 1.084], [-4.336, 4.599, 3.252], [0.0, 4.599, 3.252], [-13.008, 4.599, 3.252], [-8.672, 4.599, 3.252], [-2.168, 3.066, 3.252], [-15.176, 3.066, 3.252], [-10.84, 3.066, 3.252], [-6.504, 3.066, 3.252], [-2.168, 1.533, 5.42], [-15.176, 1.533, 5.42], [-10.84, 1.533, 5.42], [-6.504, 1.533, 5.42], [0.0, 0.0, 5.42], [-13.008, 0.0, 5.42], [-8.672, 0.0, 5.42], [-4.336, 0.0, 5.42], [-2.168, 3.183, 7.417], [-8.639, 4.555, 7.587], [-13.04, 4.558, 7.589], [-4.318, 4.649, 7.6], [-0.018, 4.652, 7.602], [-6.424, 3.007, 7.662], [-15.254, 3.01, 7.66], [-10.838, 3.009, 7.685], [-13.066, 0.17, 9.583], [-8.612, 0.152, 9.589], [-2.176, 1.802, 9.663], [-6.253, 1.496, 9.903], [-0.25, 5.972, 9.914], [-4.082, 5.96, 9.915], [-15.426, 1.516, 9.908], [-10.835, 1.655, 10.04], [-2.15, 4.263, 11.116], [-7.99, 4.221, 11.354], [-13.661, 4.238, 11.358], [-16.581, 4.079, 12.658], [-5.07, 4.028, 12.644], [-13.698, 1.144, 12.712], [-7.99, 1.14, 12.712], [-10.826, 4.089, 12.767], [-2.141, 0.956, 12.719], [-2.159, 4.032, 13.744], [-5.061, 0.975, 13.787], [-16.606, 1.046, 13.784], [-10.836, 1.049, 13.88], [-13.72, 4.178, 13.987], [-7.937, 4.172, 13.988], [-3.63, 5.584, 15.006], [-0.685, 2.552, 15.022], [-6.457, 2.533, 15.035], [-15.196, 5.718, 15.054], [-12.243, 2.583, 15.1], [-9.407, 5.708, 15.106], [-3.596, 2.541, 16.212], [-6.479, 5.644, 16.26], [-9.375, 2.601, 16.283], [-12.275, 5.672, 16.296], [-15.168, 2.593, 16.258], [-0.725, 5.618, 16.212], [-6.482, 2.58, 17.434], [-9.367, 5.654, 17.476], [-12.285, 2.608, 17.478], [-15.176, 5.655, 17.441], [-0.723, 2.574, 17.422], [-3.588, 5.608, 17.412], [-5.032, 4.094, 18.612], [-7.928, 1.062, 18.636], [-10.827, 4.129, 18.644], [-13.732, 1.063, 18.632], [-16.622, 4.114, 18.605], [-2.155, 1.025, 18.597], [-7.93, 4.119, 19.818], [-10.83, 1.066, 19.831], [-13.727, 4.135, 19.818], [-16.615, 1.057, 19.809], [-2.153, 4.106, 19.796], [-5.038, 1.037, 19.802], [-5.044, 4.112, 21.0], [-7.935, 1.061, 21.018], [-10.828, 4.133, 21.024], [-13.724, 1.062, 21.017], [-16.612, 4.116, 20.999], [-2.154, 1.041, 20.992], [-6.491, 5.653, 22.175], [-9.384, 2.596, 22.194], [-12.278, 5.661, 22.196], [-15.168, 2.588, 22.19], [-0.712, 5.641, 22.173], [-3.601, 2.574, 22.164], [-3.602, 5.648, 23.367], [-6.496, 2.597, 23.379], [-9.386, 5.666, 23.388], [-12.276, 2.593, 23.383], [-15.165, 5.647, 23.38], [-0.708, 2.573, 23.372], [-6.499, 5.66, 24.559], [-9.385, 2.608, 24.585], [-12.276, 5.659, 24.588], [-15.168, 2.575, 24.58], [-0.705, 5.648, 24.557], [-3.601, 2.586, 24.544], [-5.049, 1.058, 25.72], [-7.943, 4.151, 25.766], [-10.833, 1.078, 25.755], [-13.722, 4.107, 25.749], [-16.604, 1.026, 25.763], [-2.151, 4.113, 25.718], [-7.922, 1.08, 26.936], [-10.82, 4.15, 26.964], [-13.728, 1.047, 26.96], [-16.63, 4.107, 26.935], [-2.161, 1.054, 26.902], [-5.038, 4.132, 26.899]]}, "structure_relaxed_in_r2scan": {"lattice_angstrom": [[0.0, 6.132, 0.0], [-17.344, 0.0, 0.0], [0.762, 1.432, 45.215]], "species": ["Si", "Si", "Si", "Si", "Si", "Si", "Si", "Si", "Si", "Si", "Si", "Si", "La", "La", "La", "La", "La", "La", "Ga", "La", "La", "Ga", "Ga", "Sb", "Sb", "Ga", "Sb", "Sb", "Sb", "Sb", "Sb", "Ga", "Ga", "Sb", "Ga", "Ga", "Ga", "Sb", "Sb", "Ga", "Ga", "Ga", "Sb", "Sb", "Sb", "Sb", "Sb", "Sb", "Ga", "Ga", "Ga", "Ga", "Sb", "Sb", "Sb", "Sb", "Ga", "Ga", "Ga", "Ga", "Sb", "Sb", "Sb", "Sb", "Ga", "Ga", "Ga", "Ga", "Sb", "Sb", "Sb", "Sb", "Ga", "Ga", "Ga", "Ga", "Sb", "Sb", "Sb", "Sb", "Ga", "Ga", "Ga", "Ga", "Sb", "Sb", "Sb", "Sb", "Ga", "Ga", "Ga", "Ga", "Ga", "Sb", "Sb", "Sb", "Sb", "Ga", "Ga", "Ga", "Ga", "Ga", "Sb", "Sb", "Ga", "Ga", "Sb", "Sb", "Ga", "Sb", "Sb", "La", "La", "La", "La", "La", "La", "Si", "Si", "Si", "Si", "Si", "Si", "Si", "Si", "Si", "Si", "Si", "Si", "La", "La", "La", "La", "La", "La", "Si", "Si", "Si", "Si", "Si", "Si", "Si", "Si", "Si", "Si", "Si", "Si", "La", "La", "La", "La", "La", "La", "Si", "Si", "Si", "Si", "Si", "Si", "Si", "Si", "Si", "Si", "Si", "Si", "La", "La", "La", "La", "La", "La", "Si", "Si", "Si", "Si", "Si", "Si", "Si", "Si", "Si", "Si", "Si", "Si", "La", "La", "La", "La", "La", "La"], "cartesian_positions_angstrom": [[-2.921, 2.703, -17.166], [-14.555, 2.698, -17.124], [-5.784, 5.758, -17.154], [-11.544, 5.741, -17.103], [-0.04, 5.706, -17.096], [-8.652, 2.737, -17.092], [-7.194, 1.16, -15.971], [-1.508, 1.142, -15.994], [-4.357, 4.233, -15.976], [-13.051, 1.133, -15.878], [-10.034, 4.211, -15.776], [-15.997, 4.238, -15.774], [-13.0, 4.119, -15.082], [-10.065, 1.165, -14.914], [-16.002, 1.181, -14.878], [-4.356, 1.211, -14.831], [-7.135, 4.242, -14.704], [-1.584, 4.244, -14.706], [-13.037, 0.531, -13.366], [-10.799, 4.495, -12.407], [-15.246, 4.455, -12.386], [-0.348, 0.06, -12.192], [-8.351, 0.108, -12.224], [-2.24, 1.894, -12.171], [-6.392, 1.867, -12.16], [-4.305, 5.922, -12.185], [-10.884, 1.443, -11.771], [-15.171, 1.405, -11.74], [-13.006, 4.663, -9.875], [-0.044, 4.65, -9.811], [-8.632, 4.655, -9.84], [-2.234, 3.092, -9.82], [-6.433, 3.096, -9.828], [-4.331, 4.723, -9.775], [-10.867, 3.052, -9.573], [-15.147, 3.048, -9.565], [-13.007, 6.087, -7.625], [-2.176, 1.573, -7.62], [-6.498, 1.576, -7.624], [-0.045, 6.123, -7.601], [-8.627, 6.117, -7.611], [-4.337, 0.034, -7.575], [-10.823, 1.468, -7.516], [-15.19, 1.468, -7.509], [-13.008, 4.599, -5.42], [-8.672, 4.599, -5.42], [-4.336, 4.599, -5.42], [0.0, 4.599, -5.42], [-10.84, 3.066, -5.42], [-6.504, 3.066, -5.42], [-2.168, 3.066, -5.42], [-15.176, 3.066, -5.42], [-10.84, 1.533, -3.252], [-6.504, 1.533, -3.252], [-2.168, 1.533, -3.252], [-15.176, 1.533, -3.252], [-8.672, 0.0, -3.252], [-4.336, 0.0, -3.252], [0.0, 0.0, -3.252], [-13.008, 0.0, -3.252], [-8.672, 4.599, -1.084], [-4.336, 4.599, -1.084], [0.0, 4.599, -1.084], [-13.008, 4.599, -1.084], [-6.504, 3.066, -1.084], [-2.168, 3.066, -1.084], [-15.176, 3.066, -1.084], [-10.84, 3.066, -1.084], [-6.504, 1.533, 1.084], [-2.168, 1.533, 1.084], [-15.176, 1.533, 1.084], [-10.84, 1.533, 1.084], [-4.336, 0.0, 1.084], [0.0, 0.0, 1.084], [-13.008, 0.0, 1.084], [-8.672, 0.0, 1.084], [-4.336, 4.599, 3.252], [0.0, 4.599, 3.252], [-13.008, 4.599, 3.252], [-8.672, 4.599, 3.252], [-2.168, 3.066, 3.252], [-15.176, 3.066, 3.252], [-10.84, 3.066, 3.252], [-6.504, 3.066, 3.252], [-2.168, 1.533, 5.42], [-15.176, 1.533, 5.42], [-10.84, 1.533, 5.42], [-6.504, 1.533, 5.42], [0.0, 0.0, 5.42], [-13.008, 0.0, 5.42], [-8.672, 0.0, 5.42], [-4.336, 0.0, 5.42], [-2.163, 3.171, 7.43], [-8.633, 4.57, 7.588], [-13.036, 4.579, 7.596], [-4.313, 4.648, 7.592], [-0.018, 4.657, 7.605], [-6.423, 3.005, 7.662], [-15.247, 3.016, 7.661], [-10.835, 3.023, 7.688], [-13.061, 0.213, 9.588], [-8.598, 0.198, 9.571], [-2.182, 1.818, 9.698], [-6.227, 1.526, 9.917], [-0.249, 5.959, 9.951], [-4.095, 5.931, 9.938], [-15.451, 1.555, 9.925], [-10.825, 1.698, 10.055], [-2.164, 4.27, 11.122], [-7.981, 4.238, 11.336], [-13.665, 4.255, 11.326], [-16.578, 4.071, 12.673], [-5.068, 4.014, 12.675], [-13.694, 1.138, 12.741], [-7.992, 1.126, 12.748], [-10.824, 4.034, 12.76], [-2.156, 0.952, 12.769], [-2.161, 4.031, 13.716], [-5.064, 0.979, 13.848], [-16.615, 1.046, 13.814], [-10.843, 1.022, 13.916], [-13.741, 4.165, 13.956], [-7.933, 4.152, 13.973], [-3.613, 5.571, 15.014], [-0.702, 2.562, 15.008], [-6.478, 2.539, 15.046], [-15.199, 5.71, 15.052], [-12.256, 2.584, 15.082], [-9.399, 5.68, 15.108], [-3.606, 2.533, 16.219], [-6.476, 5.64, 16.282], [-9.387, 2.588, 16.289], [-12.274, 5.662, 16.309], [-15.177, 2.593, 16.266], [-0.722, 5.629, 16.213], [-6.486, 2.586, 17.425], [-9.371, 5.651, 17.458], [-12.286, 2.596, 17.456], [-15.166, 5.656, 17.424], [-0.715, 2.565, 17.397], [-3.594, 5.621, 17.404], [-5.024, 4.093, 18.623], [-7.928, 1.064, 18.654], [-10.832, 4.121, 18.648], [-13.732, 1.066, 18.643], [-16.631, 4.122, 18.602], [-2.151, 1.024, 18.609], [-7.934, 4.115, 19.818], [-10.832, 1.061, 19.834], [-13.725, 4.133, 19.817], [-16.612, 1.049, 19.806], [-2.15, 4.097, 19.794], [-5.039, 1.037, 19.808], [-5.048, 4.104, 20.98], [-7.94, 1.055, 21.009], [-10.833, 4.127, 21.001], [-13.725, 1.06, 21.006], [-16.608, 4.11, 20.967], [-2.147, 1.04, 20.976], [-6.486, 5.652, 22.184], [-9.387, 2.599, 22.202], [-12.275, 5.66, 22.21], [-15.16, 2.594, 22.196], [-0.705, 5.631, 22.173], [-3.593, 2.578, 22.168], [-3.598, 5.652, 23.335], [-6.498, 2.586, 23.354], [-9.386, 5.656, 23.364], [-12.278, 2.584, 23.377], [-15.162, 5.653, 23.356], [-0.707, 2.576, 23.347], [-6.503, 5.66, 24.53], [-9.39, 2.596, 24.567], [-12.277, 5.66, 24.578], [-15.16, 2.56, 24.558], [-0.695, 5.648, 24.523], [-3.608, 2.582, 24.516], [-5.054, 1.057, 25.699], [-7.941, 4.138, 25.743], [-10.826, 1.057, 25.762], [-13.724, 4.109, 25.742], [-16.613, 1.042, 25.741], [-2.154, 4.119, 25.689], [-7.918, 1.075, 26.908], [-10.815, 4.138, 26.932], [-13.732, 1.033, 26.93], [-16.627, 4.107, 26.905], [-2.159, 1.051, 26.856], [-5.035, 4.133, 26.863]]}}, {"contact_face": "(110)", "contact_strains_percent": [-0.9, -5.0], "area_angstrom2": 79.8, "formula": "Ga34La20Sb35Si28", "electron_barrier_eV": 0.29, "hole_barrier_eV": 0.25, "interface_energy_J_per_m2": 0.12, "rough_electron_barriers_at_the_semiconductors_upper_and_lower_faces_from_the_field_in_its_middle_eV": [0.18, 0.4], "depth_of_the_deepest_atom_whose_bonding_differs_from_the_bulks_angstrom": 4.3, "k_mesh": [4, 2, 1], "largest_force_eV_per_angstrom": 0.068, "relaxation_settled": true, "thickest_mixed_layer_angstrom": 3.1, "contact_atoms": 48, "contact_atoms_over_3.6_angstrom_from_the_semiconductors": 29, "structure_from_the_learned_potential": {"lattice_angstrom": [[0.0, 6.132, 0.0], [-13.008, 0.0, 0.0], [-4.438, -2.237, 38.687]], "species": ["Si", "Si", "La", "Si", "Si", "La", "Si", "Si", "La", "Si", "La", "Si", "Si", "Si", "La", "La", "Si", "Sb", "Sb", "La", "Ga", "Sb", "La", "Sb", "Sb", "Ga", "Ga", "Ga", "Sb", "Ga", "Ga", "Sb", "Ga", "Sb", "Sb", "Sb", "Sb", "Ga", "Ga", "Ga", "Sb", "Sb", "Sb", "Ga", "Ga", "Ga", "Sb", "Sb", "Sb", "Ga", "Ga", "Ga", "Sb", "Sb", "Sb", "Ga", "Ga", "Ga", "Sb", "Sb", "Sb", "Ga", "Ga", "Ga", "Sb", "Sb", "Sb", "Ga", "Ga", "Ga", "Sb", "Ga", "Sb", "Ga", "Ga", "Sb", "Ga", "Ga", "Sb", "Ga", "Sb", "Sb", "La", "Sb", "Sb", "Ga", "Sb", "La", "Ga", "La", "La", "Si", "Ga", "La", "Si", "Si", "La", "Si", "Si", "La", "Si", "Si", "Si", "Si", "La", "Si", "Si", "Si", "Si", "La", "La", "La", "La", "Si", "Si", "Si", "Si"], "cartesian_positions_angstrom": [[-5.828, 2.396, -16.767], [-1.512, 5.413, -16.682], [-6.964, 5.464, -16.784], [-8.101, 2.365, -16.577], [-12.248, 5.499, -16.545], [-0.391, 2.363, -16.651], [-4.78, 3.893, -15.278], [-2.536, 3.912, -15.195], [-3.721, 0.779, -15.251], [-9.006, 0.825, -14.941], [-10.131, 3.976, -15.005], [-11.321, 0.915, -14.879], [-6.159, 5.232, -13.954], [-1.6, 2.473, -13.613], [-6.682, 2.275, -13.56], [-0.586, 5.512, -13.488], [-12.324, 2.499, -13.327], [-3.209, 1.205, -12.065], [-9.18, 3.851, -11.95], [-10.168, 0.797, -11.837], [-5.134, 5.348, -11.801], [-7.082, 0.819, -10.852], [-0.883, 2.43, -10.363], [-12.679, 5.383, -10.17], [-3.899, 4.152, -9.745], [-7.939, 4.733, -9.621], [-10.458, 4.0, -9.474], [-6.261, 2.949, -9.424], [-10.872, 1.787, -7.791], [-4.289, 5.948, -7.704], [-8.848, 6.082, -7.648], [-2.298, 1.596, -7.614], [-0.074, 0.15, -7.593], [-6.5, 1.338, -7.392], [0.0, 4.599, -5.42], [-8.672, 4.599, -5.42], [-4.336, 4.599, -5.42], [-10.84, 3.066, -5.42], [-6.504, 3.066, -5.42], [-2.168, 3.066, -5.42], [-10.84, 1.533, -3.252], [-6.504, 1.533, -3.252], [-2.168, 1.533, -3.252], [-8.672, 0.0, -3.252], [-4.336, 0.0, -3.252], [0.0, 0.0, -3.252], [-8.672, 4.599, -1.084], [-4.336, 4.599, -1.084], [0.0, 4.599, -1.084], [-6.504, 3.066, -1.084], [-2.168, 3.066, -1.084], [-10.84, 3.066, -1.084], [-6.504, 1.533, 1.084], [-2.168, 1.533, 1.084], [-10.84, 1.533, 1.084], [-4.336, 0.0, 1.084], [0.0, 0.0, 1.084], [-8.672, 0.0, 1.084], [-4.336, 4.599, 3.252], [0.0, 4.599, 3.252], [-8.672, 4.599, 3.252], [-2.168, 3.066, 3.252], [-10.84, 3.066, 3.252], [-6.504, 3.066, 3.252], [-2.168, 1.533, 5.42], [-10.84, 1.533, 5.42], [-6.504, 1.533, 5.42], [0.0, 0.0, 5.42], [-8.672, 0.0, 5.42], [-4.336, 0.0, 5.42], [-8.681, 4.579, 7.557], [-10.875, 3.097, 7.557], [-0.021, 4.624, 7.575], [-6.52, 3.069, 7.571], [-2.14, 3.014, 7.629], [-4.327, 4.568, 7.699], [-8.678, 6.14, 9.681], [-4.335, 0.258, 9.709], [-6.608, 1.643, 9.768], [-12.979, 6.053, 9.808], [-10.8, 1.596, 9.79], [-2.061, 1.632, 9.878], [-4.402, 3.256, 11.351], [-0.018, 4.018, 11.593], [-8.153, 4.648, 11.863], [-10.443, 3.133, 12.208], [-4.633, 0.159, 12.658], [-11.201, 0.193, 12.666], [-2.827, 1.907, 13.76], [-7.896, 1.788, 13.832], [-1.721, 4.81, 14.209], [-0.456, 1.686, 14.162], [-8.433, 4.842, 14.508], [-11.269, 3.258, 15.611], [-10.111, 0.22, 15.576], [-12.442, 0.164, 15.663], [-4.976, 0.048, 15.866], [-6.042, 3.207, 15.734], [-3.76, 3.085, 15.781], [-1.584, 1.656, 17.288], [-2.742, 4.707, 17.268], [-0.454, 4.75, 17.21], [-9.242, 1.688, 17.244], [-6.974, 1.713, 17.323], [-8.094, 4.76, 17.404], [-3.688, 0.126, 18.884], [-10.255, 3.201, 18.799], [-5.964, 0.174, 18.902], [-12.527, 3.219, 18.81], [-4.838, 3.2, 18.916], [-11.376, 0.155, 18.812], [-8.112, 1.695, 20.381], [-1.6, 4.724, 20.47], [-9.252, 4.758, 20.392], [-2.75, 1.68, 20.499], [-6.968, 4.749, 20.461], [-0.478, 1.62, 20.445]]}, "structure_relaxed_in_r2scan": {"lattice_angstrom": [[0.0, 6.132, 0.0], [-13.008, 0.0, 0.0], [-4.43, -2.216, 38.777]], "species": ["Si", "Si", "La", "Si", "Si", "La", "Si", "Si", "La", "Si", "La", "Si", "Si", "Si", "La", "La", "Si", "Sb", "Sb", "La", "Ga", "Sb", "La", "Sb", "Sb", "Ga", "Ga", "Ga", "Sb", "Ga", "Ga", "Sb", "Ga", "Sb", "Sb", "Sb", "Sb", "Ga", "Ga", "Ga", "Sb", "Sb", "Sb", "Ga", "Ga", "Ga", "Sb", "Sb", "Sb", "Ga", "Ga", "Ga", "Sb", "Sb", "Sb", "Ga", "Ga", "Ga", "Sb", "Sb", "Sb", "Ga", "Ga", "Ga", "Sb", "Sb", "Sb", "Ga", "Ga", "Ga", "Sb", "Ga", "Sb", "Ga", "Ga", "Sb", "Ga", "Ga", "Sb", "Ga", "Sb", "Sb", "La", "Sb", "Sb", "Ga", "Sb", "La", "Ga", "La", "La", "Si", "Ga", "La", "Si", "Si", "La", "Si", "Si", "La", "Si", "Si", "Si", "Si", "La", "Si", "Si", "Si", "Si", "La", "La", "La", "La", "Si", "Si", "Si", "Si"], "cartesian_positions_angstrom": [[-5.841, 2.415, -16.786], [-1.517, 5.414, -16.685], [-6.973, 5.459, -16.827], [-8.098, 2.362, -16.612], [-12.259, 5.49, -16.579], [-0.425, 2.372, -16.673], [-4.81, 3.912, -15.253], [-2.568, 3.916, -15.182], [-3.755, 0.793, -15.275], [-9.023, 0.815, -14.966], [-10.148, 3.968, -15.027], [-11.32, 0.925, -14.93], [-6.239, 5.226, -13.945], [-1.623, 2.477, -13.605], [-6.688, 2.285, -13.555], [-0.59, 5.512, -13.518], [-12.358, 2.497, -13.335], [-3.208, 1.171, -12.052], [-9.198, 3.892, -11.913], [-10.185, 0.836, -11.907], [-5.17, 5.364, -11.822], [-7.125, 0.828, -10.845], [-0.919, 2.44, -10.376], [-12.665, 5.377, -10.136], [-3.908, 4.16, -9.78], [-7.885, 4.726, -9.624], [-10.45, 3.996, -9.508], [-6.249, 2.932, -9.408], [-10.847, 1.783, -7.767], [-4.268, 5.922, -7.717], [-8.82, 6.091, -7.644], [-2.291, 1.588, -7.604], [-0.073, 0.154, -7.579], [-6.472, 1.32, -7.38], [0.0, 4.599, -5.42], [-8.672, 4.599, -5.42], [-4.336, 4.599, -5.42], [-10.84, 3.066, -5.42], [-6.504, 3.066, -5.42], [-2.168, 3.066, -5.42], [-10.84, 1.533, -3.252], [-6.504, 1.533, -3.252], [-2.168, 1.533, -3.252], [-8.672, 0.0, -3.252], [-4.336, 0.0, -3.252], [0.0, 0.0, -3.252], [-8.672, 4.599, -1.084], [-4.336, 4.599, -1.084], [0.0, 4.599, -1.084], [-6.504, 3.066, -1.084], [-2.168, 3.066, -1.084], [-10.84, 3.066, -1.084], [-6.504, 1.533, 1.084], [-2.168, 1.533, 1.084], [-10.84, 1.533, 1.084], [-4.336, 0.0, 1.084], [0.0, 0.0, 1.084], [-8.672, 0.0, 1.084], [-4.336, 4.599, 3.252], [0.0, 4.599, 3.252], [-8.672, 4.599, 3.252], [-2.168, 3.066, 3.252], [-10.84, 3.066, 3.252], [-6.504, 3.066, 3.252], [-2.168, 1.533, 5.42], [-10.84, 1.533, 5.42], [-6.504, 1.533, 5.42], [0.0, 0.0, 5.42], [-8.672, 0.0, 5.42], [-4.336, 0.0, 5.42], [-8.674, 4.575, 7.545], [-10.871, 3.1, 7.553], [-0.02, 4.628, 7.581], [-6.511, 3.068, 7.57], [-2.128, 3.001, 7.643], [-4.317, 4.578, 7.677], [-8.67, 6.135, 9.652], [-4.326, 0.275, 9.677], [-6.622, 1.636, 9.76], [-12.971, 6.047, 9.824], [-10.793, 1.593, 9.763], [-2.056, 1.651, 9.916], [-4.454, 3.199, 11.423], [0.066, 3.974, 11.611], [-8.147, 4.67, 11.845], [-10.37, 3.124, 12.151], [-4.623, 0.106, 12.619], [-11.185, 0.2, 12.677], [-2.81, 1.844, 13.759], [-7.947, 1.736, 13.876], [-1.717, 4.815, 14.201], [-0.467, 1.704, 14.141], [-8.382, 4.829, 14.505], [-11.28, 3.246, 15.6], [-10.117, 0.161, 15.559], [-12.44, 0.155, 15.622], [-5.002, 0.058, 15.837], [-6.064, 3.214, 15.727], [-3.8, 3.091, 15.702], [-1.603, 1.661, 17.249], [-2.75, 4.699, 17.219], [-0.474, 4.76, 17.202], [-9.236, 1.66, 17.203], [-6.98, 1.729, 17.344], [-8.113, 4.762, 17.441], [-3.698, 0.129, 18.907], [-10.253, 3.176, 18.801], [-5.96, 0.172, 18.904], [-12.523, 3.231, 18.826], [-4.843, 3.211, 18.938], [-11.373, 0.152, 18.822], [-8.117, 1.71, 20.445], [-1.604, 4.739, 20.486], [-9.263, 4.776, 20.423], [-2.74, 1.695, 20.534], [-6.984, 4.744, 20.498], [-0.481, 1.633, 20.472]]}}], "notes_on_the_results": {"notes": ["at electron barriers under 0.20 eV the Fermi level is inside r²SCAN's own conduction band, whose electrons may hold the barrier up", "in 2 of its 4 cells the two crystals have mixed, so the interface isn't abrupt: the barrier there is that of the mixed layer found, and not of the contact's own crystal and face, and the interface energy includes the heat of that reaction, as far as this thin cell and short search let it go", "the search could add or remove atoms at the chemical potentials given, as if from a reservoir, and the interface energy includes what that gained; had the two crystals been their only source, with pure elements left over, the same cells would give 0.65 J/m², or less if those elements reacted in turn", "the calculated gap is 0.2 to 0.4 eV narrower than the measured one"]}, "run_times": ["structure search with the learned potential PET-MAD, 4 runs (117 to 189 atoms): 791 to 1,011 s each on 16 vCPUs (AMD EPYC).", "r²SCAN relaxation in our DFT code, 2 runs (117 to 138 atoms): 156 to 364 s each on 16 vCPUs (AMD EPYC).", "r²SCAN single point in our DFT code (138 atoms): 829 s on 16 vCPUs (AMD EPYC).", "r²SCAN relaxation in our DFT code, 2 runs (176 to 189 atoms): 116 to 123 s each on 60 vCPUs (AMD EPYC, Intel Xeon).", "r²SCAN single point in our DFT code, 2 runs (176 to 189 atoms): 126 to 142 s each on 60 vCPUs (AMD EPYC, Intel Xeon).", "r²SCAN single point in our DFT code (117 atoms): 119 s on 16 vCPUs (AMD EPYC)."]}